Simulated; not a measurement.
{"formula": "Nb2WSe6", "space_group": "C2/m", "property": "plasma frequency and Fermi velocity", "method": {"name": "r²SCAN+rVV10", "program": "The DFT code and BoltzTraP2 26.3.1", "known_error": "In our tests on 28 metals, its plasma frequencies missed the measured ones by 13% in the median and were mostly too high, most of all in the magnets Fe and FeSn, at 1.7 and 2.6 times the measured."}, "notes": ["BoltzTraP2 interpolated the bands from 6202 irreducible k-points. The sums over the Fermi surface are at 300 K, without spin–orbit coupling. The plasma frequency is Drude's, unscreened. All electrons are taken to have one mean free path λ, which isn't calculated. Correlations that make electrons heavier are left out."], "values": {"plasma_frequency_eV": 1.69, "rms_fermi_velocity_1e5_m_per_s": 2.87, "resistivity_times_mean_free_path_1e-16_ohm_m2": 53.9, "lowest_plasma_frequency_eV": 0.93, "highest_plasma_frequency_eV": 2.46, "resistivity_times_mean_free_path_along_best_axis_1e-16_ohm_m2": 27.8, "resistivity_times_mean_free_path_along_worst_axis_1e-16_ohm_m2": 135}, "structure": {"cell": {"a": 16.404, "b": 3.44, "c": 7.515, "beta": 111.19}, "sites": [["Nb", "4i", 0.3529, 0, 0.7094], ["W", "2a", 0, 0, 0], ["Se", "4i", 0.1678, 0, 0.0619], ["Se", "4i", 0.1731, 0, 0.5689], ["Se", "4i", 0.4895, 0, 0.2483]], "relaxed_in": "r²SCAN+rVV10", "starting_structure": "a calculated one from the Alexandria database"}, "ground_state": {"method": "r²SCAN+rVV10", "program": "dft", "energy_above_hull_meV_per_atom": 88, "magnetic_order": "none"}, "notes_on_the_results": {"notes": ["The plasma frequency is 2.46 eV along b, 1.26 at 8° from c and 0.93 at 8° from the normal to the bc plane, with a root mean square of 1.69. On their own k-mesh, these sums have 0.29 states per eV and atom at the Fermi level.", "The resistivity times λ is 27.8 × 10⁻¹⁶ Ω m² along b, 81.7 at 8° from c and 135 at 8° from the normal to the bc plane, with a harmonic mean of 53.9."]}, "run_times": {"this_property": ["r²SCAN+rVV10 single point with band energies, 13 runs (9 atoms, 240 k-points): from 8 s (bands at 320 k-points) to 63 s (bands at 1,551 k-points) on 16 vCPUs, summing to 5.2 min.", "BoltzTraP2, band interpolation and Boltzmann transport, 4 runs (9 atoms, 5 bands): from 2 s (112 irreducible k-points) to 31 s (2,269 irreducible k-points) on 4 vCPUs (AMD EPYC), summing to 39 s.", "BoltzTraP2, band interpolation and Boltzmann transport (9 atoms, 5 bands, 6,202 irreducible k-points): 1.7 min on 32 vCPUs (AMD EPYC).", "Together these used 2.3 vCPU-hours."]}}